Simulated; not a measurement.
{"formula": "HfPdZnAl", "space_group": "F-43m", "property": "orbital make-up of the electronic states", "method": {"name": "r²SCAN, with Löwdin's projections of the states", "program": "our DFT code", "known_error": "In our tests on 61 crystals, our DFT code and VASP agreed within 0.05 eV on a centre and 1 point on a share nine times in ten, but another choice of orbitals often changes a share by 10 to 60% of itself, and typically moves a centre by 0.1 eV, or by 0.3 for an early metal's d and 0.7 for a metal's p."}, "notes": ["Our DFT code projects the states on free atoms' orbitals, made orthogonal by Löwdin's method, and our own script averages over energy, so counts and shares are approximate.", "A shell's centre is the mean energy of the middle 80% of its filled states, over all its element's atoms, and its marks are the means around their 10% and 90% points. Its count includes its share of the bonds, so a formally empty shell has one too.", "In our tests against measurement (in arXiv:1505.05245 and arXiv:2007.11150), r²SCAN put the d states of Zn and Cd 1.6 to 3.2 eV too high.", "Energies are from the Fermi level, and states are counted down to −12 eV, or −17 for Hf 5d, Zn 3d and Al 3p. A shell may have gaps between its marks, so its centre is a mean and needn't be a level. Weight in a distant band can pull a mark far out, and the centre too.", "Densities of states are of both spins, and are converged to about 5%, except beside narrow peaks and in dips. Those at the Fermi level are averaged over about 0.1 eV, so beside a steep edge they take in its tail.", "The rest of the states lies in shells that aren't named, such as most elements' outer s, or in no orbital, as between the atoms. Most metals' empty p shells aren't projected on, so their neighbours' counts and shares take in part of that weight.", "These states are calculated without spin–orbit coupling, which would split Hf 5d."], "values": {"filled_shells": {"Hf 5d": {"electrons_per_atom": 3.4, "centre_eV": -3.12, "lower_mark_eV": -6.9, "upper_mark_eV": -0.8}, "Pd 4d": {"electrons_per_atom": 9.2, "centre_eV": -4.33, "lower_mark_eV": -5.6, "upper_mark_eV": -2.7}, "Zn 3d": {"electrons_per_atom": 9.9, "centre_eV": -8.23, "lower_mark_eV": -8.4, "upper_mark_eV": -8.0}, "Al 3p": {"electrons_per_atom": 2.7, "centre_eV": -3.8, "lower_mark_eV": -7.4, "upper_mark_eV": -1.2}}, "states_at_the_fermi_level_per_eV_per_atom": 0.31, "mean_states_per_eV_per_atom_in_ranges_from_the_fermi_level": {"−1.5 to 0 eV": 0.32, "−0.3 to 0 eV": 0.27, "0 to 0.3 eV": 0.43, "0 to 1.5 eV": 0.61}, "shares_at_the_fermi_level_percent": {"Hf 5d": 44, "Al 3p": 16, "Pd 4d": 13, "Zn 3d": 1, "the rest": 26}, "states_at_the_fermi_level_per_eV_per_atom_of_its_element": {"Hf 5d": 0.54, "Pd 4d": 0.16, "Zn 3d": 0.009, "Al 3p": 0.2}}, "structure": {"cell": {"a": 6.363}, "sites": [["Hf", "4a", 0, 0, 0], ["Pd", "4c", 0.25, 0.25, 0.25], ["Zn", "4d", 0.75, 0.75, 0.75], ["Al", "4b", 0.5, 0.5, 0.5]], "relaxed_in": "r²SCAN", "starting_structure": "a calculated one from the Alexandria database"}, "ground_state": {"method": "r²SCAN", "program": "our DFT code", "energy_above_hull_meV_per_atom": 79, "magnetic_order": "none"}, "notes_on_the_results": {"notes": ["Within 1.5 eV of the Fermi level the density of states, per eV and atom and averaged over about 0.1 eV, is highest (1.56) at +1.45 eV. Within 1.5 eV of the Fermi level it is lowest (0.17) at −0.70 eV."]}, "run_times": {"this_property": ["Our DFT code, r²SCAN single point with density of states (4 atoms, 10×10×10 k-mesh, 18×18×18 k-mesh for the density of states): 26 s on 4 vCPUs (Intel Xeon)."]}}